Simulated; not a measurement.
{"formula": "Sr2HoIrO6", "space_group": "C2/m", "property": "relaxed structure and formation energy", "method": {"name": "r²SCAN", "program": "our DFT code", "known_error": "On compounds of trivalent lanthanides with 4f in the core in our tests, it missed measured volumes by 1.5% and five formation enthalpies by 0.1 eV per atom on average. Its competing phases and elements may have used any of our builds. Put on one zero, their energies agreed within 0.13 meV per atom in nine of ten, but about one magnetic run in fifty ended in another state."}, "notes": ["A learned potential took the relaxation's first steps, and DFT finished it. No distortion of lower symmetry was looked for, except any that an order of spins or orbitals brings, so the crystal may be unstable against one.", "The values with spin–orbit coupling rest on a further run, with no atom moved and the spins started along c. All the others leave it out. The coupling's change in the states at the Fermi level is from a coarse mesh of k-points, which in our tests left it up to 0.06 per eV per atom off.", "The hull is built from a list of measured and predicted phases of these elements, in the same method. Most of those were relaxed by a learned potential and then loosely by DFT, which in a few left the potential's cell as it was.", "The states at the Fermi level are averaged over about 0.1 eV.", "A label such as O1 counts that element's sites, in the structure's order.", "Ho is calculated as trivalent, with its 4f electrons held in the core, so their moment and levels are left out. Its PAW file is pslibrary's, regenerated with an added f projector that was set by agreement with VASP.", "Holding 4f in the core leaves false steps in formation energy from one lanthanide to the next. In our tests against measurement, and relative to La₂O₃, the sesquioxides in plain r²SCAN are bound too weakly by 0.4 eV for each Pr, 0.25 for Nd and 0.1 for Sm, and too strongly by up to 0.1 for Tb to Er and 0.2 for Tm. Gd's and Lu's, with 4f in the valence, are 0.15 and 0.2 too weak on that scale. The steps are smaller in alloys. The energy above the hull mostly cancels these steps. A frozen 4f shell overstates the lanthanides' contraction.", "Without a U, r²SCAN can turn an insulating oxide or halide with moments into a metal.", "Its values with spin–orbit coupling are our DFT code's without it, plus the changes that VASP finds in r²SCAN, since our DFT code can't add it with our PAW files that hold 4f electrons in the core.", "The magnetic orders were compared without spin–orbit coupling, which is strong on Ir, and can change which is lowest.", "r²SCAN can give a metal moments that are too large, or that the real one lacks, and can choose the wrong order."], "caution": "Some of these results are doubtful; see the notes after them.", "structure": {"cell": {"a": 9.929, "b": 5.764, "c": 5.837, "beta": 125.15}, "sites": [["Sr", "4i", 0.2467, 0, 0.7373], ["Ho", "2a", 0, 0, 0], ["Ir", "2d", 0, 0.5, 0.5], ["O", "4i", 0.2664, 0, 0.1917], ["O", "8j", 0.041, 0.2614, 0.3064]], "relaxed_in": "r²SCAN", "before_relaxation": {"source": "a calculated one, made by putting other elements into a structure from the Materials Project or the Crystallography Open Database and relaxing it with the learned potential PET-OMat", "space_group": "C2/m", "cell": {"a": 10.037, "b": 5.821, "c": 5.876, "beta": 125.19}, "sites": [["Sr", "4i", 0.2475, 0, 0.7375], ["Ho", "2a", 0, 0, 0], ["Ir", "2d", 0, 0.5, 0.5], ["O", "4i", 0.265, 0, 0.1881], ["O", "8j", 0.0421, 0.2613, 0.3071]]}}, "values": {"formation_energy_eV_per_atom": -2.625, "energy_above_hull_meV_per_atom": 0, "band_gap_eV": 0.0, "states_at_fermi_level_per_eV_per_atom": 0.3, "unenhanced_sommerfeld_coefficient_mJ_per_K2_per_mol_of_atoms": 0.71, "density_g_per_cm3": 7.64, "volume_Å3_per_atom": 13.66, "magnetic_order_without_4f_moments": "ferromagnetic", "kind_of_order_is_decided_in_this_method": true, "net_moment_without_4f_moments_μB_per_formula_unit": 2.0, "formation_energy_with_spin_orbit_eV_per_atom": -2.632, "band_gap_with_spin_orbit_eV": 0.0, "states_at_fermi_level_with_spin_orbit_per_eV_per_atom": 0.19, "dimensions_of_bonding": 3, "is_polar": false, "nearest_neighbours_Å": {"Ir–O": 1.95, "Ho–O": 2.19, "Sr–O": 2.54}, "neighbours": {"Sr": "12 O at 2.54 to 3.30 Å [distorted SrO₁₂ cuboctahedron]", "Ho": "6 O (4 at 2.19 and 2 at 2.20 Å) [HoO₆ octahedron, angles 87 to 93°]", "Ir": "6 O (2 at 1.95 and 4 at 1.97 Å) [IrO₆ octahedron]", "O1": "1 Ir at 1.95 Å, 1 Ho at 2.20 Å and 3 Sr (1 at 2.54 and 2 at 2.93 Å)", "O2": "1 Ir at 1.97 Å, 1 Ho at 2.19 Å and 4 Sr (2 at 2.62 to 2.65 and 2 at 3.11 to 3.21 Å)"}, "shortest_distances_of_other_pairs_Å": {"Sr–Ir": 3.5, "Sr–Ho": 3.52}, "lowest_mixture_of_other_formulas": [{"formula": "Sr5Ir3O12", "space_group": "P-62m", "share_of_atoms": 0.5, "formation_energy_eV_per_atom": -2.079, "structure_is_by_analogy": true}, {"formula": "Ho2O3", "space_group": "Ia-3", "share_of_atoms": 0.25, "formation_energy_eV_per_atom": -3.946, "structure_is_from": "the Materials Project"}, {"formula": "Sr3IrO6", "space_group": "P1", "share_of_atoms": 0.25, "formation_energy_eV_per_atom": -2.306, "structure_is_by_analogy": true}], "energy_above_that_mixture_meV_per_atom": -22}, "notes_on_the_results": {"notes": ["Through its 12 O, Sr shares faces with 6 Sr, 4 Ho and 4 Ir, and corners with 12 Sr. Through its 6 O, Ho shares faces with 8 Sr, and corners with 6 Ir. Through its 6 O, Ir shares faces with 8 Sr, and corners with 6 Ho.", "The formation energy is relative to fcc Sr (ferromagnetic in r²SCAN, unlike the real metal; the moments lower that metal by about 8 meV per Sr atom), hcp Ho (taken without spin, though weak 5d moments would lower that metal by about 20 meV per atom in r²SCAN with 4f frozen), fcc Ir and O₂ molecules.", "Another structure of this formula, one built by analogy with a form of Sr₂YIrO₆, in space group P2_1/c, lies 3 meV per atom below the crystal, which counts as a tie, and has nearly the same volume.", "By the formula's charges, its Ir has four 5d electrons, and in an octahedron spin–orbit coupling usually leaves such an ion with no moment (J = 0). So the real crystal may well have no moments on Ir, and no order of them. In our tests K₂OsBr₆ and Ba₂YIrO₆ kept their moments even with the coupling, though both are really non-magnetic (Warzanowski et al., doi:10.1103/PhysRevB.108.125120, 2023; and Hammerath et al., arXiv:1707.06027, 2017)."]}, "run_times": {"relaxation_and_ground_state": ["The learned potential PET-OMat, first guess at the structure, which DFT may not use (10 atoms): 12 s on 4 vCPUs (AMD EPYC).", "Our DFT code, r²SCAN single point, 5 runs (10 atoms): from 12 s (5×5×5 k-mesh, light settings) to 24 s (144 k-points, spin-polarised, light settings) on 4 vCPUs (Intel Xeon), summing to 94 s.", "Our DFT code, r²SCAN single point, 10 runs (spin-polarised): from 9 s (20 atoms, 64 k-points, light settings) to 2.2 min (40 atoms, 160 k-points) on 16 vCPUs, summing to 6.4 min.", "Our DFT code, r²SCAN relaxation, 3 runs (spin-polarised): from 26 s (10 atoms, 300 k-points, 5 steps) to 2.3 min (40 atoms, 80 k-points, 4 steps) on 16 vCPUs (Intel Xeon), summing to 3.9 min.", "Our DFT code, r²SCAN single point with band energies, 2 runs (10 atoms, 720 k-points, spin-polarised): 22 s (bands at 34 k-points) and 42 s (bands at 453 k-points) on 16 vCPUs (Intel Xeon)."]}}